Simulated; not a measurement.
{"formula": "RbK2MnH6", "space_group": "Fm-3m", "property": "band gap", "method": {"name": "HSE06, without phonons or spin–orbit coupling", "program": "dft", "known_error": "In our tests on 44 magnetic insulators of 3d metals, HSE06 missed the measured gap, mostly an edge of absorption, by 0.7 eV on average, and was usually too wide."}, "notes": ["Whether the gap is direct is judged in the zone of the magnetic cell, which is twice as large as the crystal's primitive cell and folds its bands.", "The remaining notes are on the crystal's structure and ground state.", "r²SCAN can choose the wrong magnetic order, or give one to a crystal that really has none."], "caution": "The crystal's structure or ground state is in some doubt; see the notes after the results.", "values": {"band_gap_eV": 2.37, "gap_type": "direct", "least_direct_gap_eV": 2.37}, "structure": {"cell": {"a": 8.527}, "sites": [["Rb", "4a", 0, 0, 0], ["K", "8c", 0.25, 0.25, 0.25], ["Mn", "4b", 0.5, 0.5, 0.5], ["H", "24e", 0.3058, 0, 0]], "relaxed_in": "r²SCAN", "starting_structure": "a calculated one from the Alexandria database"}, "ground_state": {"method": "r²SCAN", "program": "dft", "energy_above_hull_meV_per_atom": 35, "band_gap_eV": 0.61, "magnetic_order": "antiferromagnetic", "kind_of_order_is_decided_in_this_method": false}, "notes_on_the_results": {"notes": ["The remaining notes are on the crystal's structure and ground state.", "The magnetic order is undecided, since the lowest states are too close to rank with confidence.", "The gap depends on the order: in r²SCAN and on the same k-points, another state, with a net moment of 2.0 μB per formula unit, has a gap that is 0.29 eV narrower.", "In its magnetic order, a distortion strains the crystal by up to 0.4% and shifts atoms by up to 0.01 Å, which is averaged out in the structure that is given."]}, "run_times": {"this_property": ["HSE06 single point (20 atoms, 32 k-points, spin-polarised): 21 s on 16 vCPUs (Intel Xeon)."]}}